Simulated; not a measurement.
{"formula": "NdPd2O4", "space_group": "I4_1/a", "property": "relaxed structure and formation energy", "method": {"name": "r²SCAN", "program": "our DFT code", "known_error": "On compounds of trivalent lanthanides with 4f in the core in our tests, it missed measured volumes by 1.5% and five formation enthalpies by 0.1 eV per atom on average. Its competing phases and elements may have used any of our builds. Put on one zero, their energies agreed within 0.13 meV per atom in nine of ten, but about one magnetic run in fifty ended in another state."}, "notes": ["A learned potential took the relaxation's first steps, and DFT finished it. No distortion of lower symmetry was looked for, except any that an order of spins or orbitals brings, so the crystal may be unstable against one.", "The hull is built from a list of measured and predicted phases of these elements, in the same method. Most of those were relaxed by a learned potential and then loosely by DFT, which in a few left the potential's cell as it was.", "The states at the Fermi level are averaged over about 0.1 eV.", "The formation energy is relative to double hcp Nd, fcc Pd (ferromagnetic in r²SCAN, unlike the real metal; the moments lower that metal by about 10 meV per Pd atom) and O₂ molecules.", "Our list of phases has no other structure of this formula, so none was compared.", "Nd is calculated as trivalent, with its 4f electrons held in the core, so their moment and levels are left out. Its PAW file is pslibrary's, regenerated with an added f projector that was set by agreement with VASP.", "Holding 4f in the core leaves false steps in formation energy from one lanthanide to the next. In our tests against measurement, and relative to La₂O₃, the sesquioxides in plain r²SCAN are bound too weakly by 0.4 eV for each Pr, 0.25 for Nd and 0.1 for Sm, and too strongly by up to 0.1 for Tb to Er and 0.2 for Tm. Gd's and Lu's, with 4f in the valence, are 0.15 and 0.2 too weak on that scale. The steps are smaller in alloys. The energy above the hull mostly cancels these steps. A frozen 4f shell overstates the lanthanides' contraction."], "values": {"formation_energy_eV_per_atom": -1.747, "energy_above_hull_meV_per_atom": 0, "band_gap_eV": 0.0, "states_at_fermi_level_per_eV_per_atom": 0.6, "unenhanced_sommerfeld_coefficient_mJ_per_K2_per_mol_of_atoms": 1.41, "density_g_per_cm3": 7.96, "volume_Å3_per_atom": 12.54, "magnetic_order_without_4f_moments": "none", "list_of_orders": [{"order": "parallel spins (0.2 μB on Pd)", "energy_meV_per_magnetic_atom": -9.3}, {"order": "parallel spins", "energy_meV_per_magnetic_atom": -1.3}, {"order": "no moments", "energy_meV_per_magnetic_atom": 0}], "dimensions_of_bonding": 3, "is_polar": false, "nearest_neighbours_Å": {"Pd–O": 2.0, "Nd–O": 2.43}, "neighbours": {"Nd": "8 O (4 at 2.43 and 4 at 2.51 Å) [distorted NdO₈ triangular dodecahedron]", "Pd": "4 O (2 at 2.00 and 2 at 2.01 Å) and 2 Pd at 2.94 Å [PdO₄ square, angles 85 to 95°]", "O": "2 Pd at 2.00 and 2.01 Å (110° apart) and 2 Nd at 2.43 and 2.51 Å"}, "shortest_distances_of_other_pairs_Å": {"Nd–Pd": 3.52, "Nd–Nd": 3.89}, "lowest_mixture_of_other_formulas": [{"formula": "Nd2Pd2O7", "space_group": "Fd-3m", "share_of_atoms": 0.393, "formation_energy_eV_per_atom": -2.016, "structure_is_by_analogy": true}, {"formula": "Nd2Pd2O5", "space_group": "P4_2/m", "share_of_atoms": 0.321, "formation_energy_eV_per_atom": -2.35, "structure_is_from": "the Materials Project"}, {"formula": "PdO", "space_group": "P4_2/mmc", "share_of_atoms": 0.286, "formation_energy_eV_per_atom": -0.586, "structure_is_from": "the Materials Project"}], "energy_above_that_mixture_meV_per_atom": -32}, "structure": {"origin_choice": 2, "cell": {"a": 5.87, "c": 10.19}, "sites": [["Nd", "4a", 0, 0.25, 0.125], ["Pd", "8d", 0, 0, 0.5], ["O", "16f", 0.1496, 0.0492, 0.3243]], "relaxed_in": "r²SCAN", "before_relaxation": {"source": "a calculated one from the Materials Project", "space_group": "I4_1/a", "origin_choice": 2, "cell": {"a": 5.87, "c": 10.195}, "sites": [["Nd", "4a", 0, 0.25, 0.125], ["Pd", "8d", 0, 0, 0.5], ["O", "16f", 0.1496, 0.0495, 0.3243]]}}, "notes_on_the_results": {"notes": ["Through its 8 O, Nd shares edges with 4 Nd and 4 Pd, and corners with 8 Pd. Through its 4 O, Pd shares edges with 2 Nd, and corners with 4 Nd and 4 Pd (Pd–O–Pd 110°).", "The relaxed crystal is itself among the listed phases, one from the Materials Project, and the Materials Project or the COD lists a sample in its space group.", "This is the lowest state found from eight collinear starts. The list's distances and energies, per Pd, are from rougher runs with fewer k-points, on the structure relaxed from parallel spins. With the full k-points, and relaxed only where that promised a gain, the lowest of them loses its moments."]}, "run_times": {"relaxation_and_ground_state": ["Our DFT code, r²SCAN single point, 6 runs (14 atoms): from 10 s (5×5×5 k-mesh, light settings) to 13 s (5×5×5 k-mesh, spin-polarised, light settings) on 4 vCPUs (AMD EPYC), summing to 70 s.", "Our DFT code, r²SCAN single point, 9 runs: from 11 s (14 atoms, 5×5×5 k-mesh, spin-polarised, light settings) to 37 s (28 atoms, 64 k-points, spin-polarised, light settings) on 16 vCPUs, summing to 2.9 min.", "Our DFT code, r²SCAN relaxation, 2 runs (14 atoms, 245 k-points, spin-polarised, 6 steps): 16 s each on 16 vCPUs (AMD EPYC).", "Our DFT code, r²SCAN single point, 4 runs (14 atoms, spin-polarised): from 13 s (5×5×5 k-mesh, light settings) to 2.0 min (576 k-points) on 16 vCPUs (AMD EPYC), summing to 6.1 min.", "Our DFT code, r²SCAN single point with band energies (14 atoms, 245 k-points, bands at 168 k-points): 12 s on 16 vCPUs (AMD EPYC).", "Together these used 2.7 vCPU-hours."]}}